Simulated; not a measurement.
{"formula": "MgMoN2", "space_group": "P6_3/mmc", "property": "point defect", "of": {"defect": "Li on Mg's site"}, "method": {"name": "r²SCAN supercell at one k-point, searched from several starting structures in PBEsol, corrected for its size, and set against HSE06's band edges", "program": "VASP 6.6.1, with our DFT code for the band edges and the permittivity, and pydefect 0.10.1 for the correction", "known_error": "Twenty-four acceptors' levels were 0.26 eV from measured ones on average, and mostly too deep; formation energies were 0.5 eV off for Schottky and Frenkel pairs, nearly all in halides, and a like calculation of neutral oxygen vacancies was 0.8 eV off."}, "notes": ["Charges from +1 to −1 were calculated, in a supercell of 96 atoms whose images lie 10.1 Å apart. There, at one mean-value k-point, away from Γ, VASP relaxed six defect structures with PBEsol, and then, with r²SCAN, the best at each charge that the defect held. A relaxation stops, often at its first step in the second functional, once it is predicted to gain under 4 meV more in the first or 8 meV in the second, and that gain is counted. One that runs out of steps may have up to 50 meV left. The size correction (after Kumagai and Oba) uses a static permittivity of 11.0 to 17.3 by axis.", "N₂ is taken as no richer than at 1000 K and 1 bar, and all else is at 0 K.", "Only the nearest neighbours are listed, so longer bonds may be left out."], "caution": "Some of these results are doubtful; see the notes after them.", "values": {"host_band_gap_eV": 1.24, "stable_charges": [0, -1], "transition_levels": [{"charges": "0/-1", "above_valence_band_eV": 0.03, "below_conduction_band_eV": 1.22, "kind": "shallow acceptor"}], "formation_energy_with_fermi_level_at_valence_band_top_eV": {"0": -0.38, "-1": -0.36}, "formation_energy_with_fermi_level_in_mid_gap_eV": -0.98, "growth_for_these_energies": {"favours_the_defect": "most", "chemical_potentials_from_elements_at_0_K_eV": {"Li": -0.83, "Mg": -1.79}, "in_equilibrium_with": ["N₂ gas at 1000 K and 1 bar", "solid Li₆MoN₄ from the Materials Project", "solid LiMo₂N₃ from our own calculations"]}}, "structure": {"cell": {"a": 2.909, "c": 10.527}, "sites": [["Mg", "2a", 0, 0, 0], ["Mo", "2c", "1/3", "2/3", 0.25], ["N", "4f", "1/3", "2/3", 0.6275]], "relaxed_in": "r²SCAN", "starting_structure": "a measured one from the Crystallography Open Database"}, "ground_state": {"method": "r²SCAN", "program": "our DFT code", "energy_above_hull_meV_per_atom": 0, "magnetic_order": "none"}, "notes_on_the_results": {"notes": ["Its formation energy is below zero at every Fermi level, so either the crystal takes up this defect in bulk, or a competing phase that would limit it isn't listed.", "Aligned by the mean electrostatic potential, HSE06's valence-band top lies 0.35 eV below r²SCAN's, and its conduction-band bottom 0.05 eV above r²SCAN's, whose gap is 0.84 eV with the supercell's settings. Unless it is said below, a deep level stays put while those edges move, so its depth changes by that edge's shift.", "The level (0/−1) is shallow: no deeper state of its hole was found by a search that began in PBEsol, and a hydrogen-like model with a calculated band mass of 0.43 free-electron masses binds it by roughly 0.026 eV.", "At a charge of −1, it has 6 N at 2.15 to 2.18 Å, where Mg had 6 N at 2.15 Å.", "The remaining notes are on the crystal's structure and ground state.", "At its size, the gap in r²SCAN is typically 20 to 40% too narrow, by our tests, and can be under half the real one."]}, "run_times": {"this_property": ["Our DFT code, r²SCAN single point (8 atoms, 192 k-points): 4 s on 4 vCPUs (AMD EPYC).", "Our DFT code, HSE06 single point with band energies (8 atoms, 243 k-points, bands at 1 k-point): 13 s on 16 vCPUs (AMD EPYC).", "Our DFT code, HSE06 single point (8 atoms, 243 k-points): 11 s on 16 vCPUs (AMD EPYC).", "Our DFT code, r²SCAN single point with band energies (8 atoms, 300 k-points, bands at 4 k-points): 5 s on 4 vCPUs (AMD EPYC).", "Our DFT code, r²SCAN DFPT Γ-point phonons, permittivity and Born charges with their ground state (8 atoms, 243 k-points, 243-point k-mesh for the density and further k-points of its own for the field's response): 12 s on 16 vCPUs (AMD EPYC).", "pydefect, finite-size charge corrections, 5 runs: 2 to 3 s each on 4 vCPUs, summing to 13 s.", "Its runs, timed or not, include those on the perfect crystal, and any on an element, but not those behind its hull of competing phases."]}}